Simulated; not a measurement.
{"fragment": "H", "formula": "H", "covered_by": "CH3*, 5 in the cell, or 5.3 a nm²", "face": "NiAl(110)", "about": "Part of a network of reactions for the thermal atomic layer deposition of NiAl on itself. The slab was cut from the crystal at rev-vdW-DF2's lattice (a = 2.881 Å), and is 6.2 Å thick, with its lowest 50% of atoms held and Al and Ni outermost. In rev-vdW-DF2 it had the lowest surface energy of 8 endings of 5 low-index faces that aren't polar, each in its smallest cell, at chemical potentials midway between those of the film's equilibria with its two neighbouring solids. In rev-vdW-DF2's tests of this slab with Cl, CO and an adatom, a finer k-mesh than the energies' moved an energy of adsorption by up to 0.02 eV (1.2%), a wider cell (where the site was the same) by 0.01 eV (1.1%), and more held layers by 0.04 eV (2.9%), where the percentages are of those energies' mean size.", "method": "Plane-wave PAW DFT in our DFT code. rev-vdW-DF2 made the structures and vibrations, from starts that learned potentials proposed, and r²SCAN+rVV10, optB88-vdW and RPBE are single points on those structures. optB88-vdW is close kin to rev-vdW-DF2, so their agreement shows little. RPBE has no dispersion, so it binds large fragments too weakly, to the slab and to each other. A star marks what is adsorbed. Energies are electronic, with no zero-point energy unless they say so. PET-MAD ran with D3 dispersion. The slab is Al32Ni32, with its lowest 32 atoms held, in a cell of 0.94 nm² by 22.5 Å, with a dipole correction. Its k-mesh is 2×2 shifted for structures and 3×3 for energies, which are extrapolated from a Gaussian smearing of 0.2 eV. Each energy had a search for lower electronic states. rev-vdW-DF2's also tested for a magnet, and the other methods have spin only where it found one. In a bond or a structure the slab's atoms are marked (s) and the layer's (l), and z is from the slab's highest atom under the layer alone. Atoms count as bonded within 1.22 times the sum of their covalent radii plus 0.1 Å, and hollows of different stacking aren't told apart. Wavenumbers are with the slab held still, so by the reduced mass the stretch of a bond to one of its atoms is too low, by up to about half where that atom is much the lighter. The layer is held still too, so the stretch of a heavy atom's bond to one of its light atoms can be several times too low. The layer's copies are spectators, and whatever the equation names is added to them. Every structure has that same count, which stay whole on the slab but are arranged anew, and its energy is taken against the layer alone, as its own search arranged it, which needn't be the lowest way. What is added can squeeze the spectators into the rest of a small cell, which can cost more than on a wide face at this coverage. Only a metal atom that is added, bare or in a complex, may bond to spectators, and not if one of its ligands is their like. Any other bond to one counts as another species, and so as another step. Whether such a layer would form, or last at a process's temperature, isn't tested here.", "the_layer_alone_in_rev-vdW-DF2": {"copies_by_their_bonds": {"C to 1 Al and 2 Ni": 2, "C to 1 Al": 2, "C to 1 Al and 1 Ni": 1}}, "known_errors": ["Against 9 binding energies of H, O and small molecules on Ru, Rh and Ir, derived from measurements, the mean absolute error was 0.33 eV (29% of the mean size) in rev-vdW-DF2, 0.49 (43%) in r²SCAN+rVV10, 0.33 (29%) in optB88-vdW and 0.29 (25%) in RPBE. In rev-vdW-DF2, all of them were too strong. RPBE's error is mostly that of NH₃ and two alkanes, which it binds too weakly or not at all. In rev-vdW-DF2, 7 differences between them of over 0.2 eV (0.61 on average) were 25% off, and 100% had the right sign. So rev-vdW-DF2 missed our pass mark (0.2 eV and 25%, with differences under 50% off and 85% right in sign). Trends between faces are barely tested. No measured case had a halogen, a precursor or a large ligand, or was on Mo or a compound.", "That check is of clean faces. Among spectators only two values were checked, water's binding among O on Ru and CO's barrier to burning among O on Rh (with 0.44 of a layer, against the measured 0.5), and the mean absolute error was 0.18 eV (20% of the mean size) in rev-vdW-DF2, 0.33 (37%) in r²SCAN+rVV10, 0.18 (21%) in optB88-vdW and 0.27 (30%) in RPBE. These are too few for a pass.", "A lower arrangement may exist. A fragment that is no step's reactant has seldom had such a start.", "Of 161 random states and tops on covered faces, a search twice as long from another seed found one lower by over 0.1 eV for 29 (18%), by 1.12 eV at most, and only a higher one for 25. It found one for 1 of the 2 that had none.", "In 14 random cases with no spin in the narrower cells, VASP's r²SCAN+rVV10 gave the saddles' heights over their two ends within 0.008 eV of this program's on average (1.0% of their mean size), and 0.04 eV at worst."], "search": "The learned potential PET-MAD relaxed 56 starts, and then 32 changes to the lowest. Another learned potential relaxed the lowest again. DFT relaxed 5 of the proposed structures.", "reaction": "0.5 H2(g) → H*", "its_energy_eV": {"covered": {"rev-vdW-DF2": -0.32, "r²SCAN+rVV10": -0.47, "optB88-vdW": -0.27, "RPBE": -0.19, "range": "0.28 eV, 90% of their mean size (0.20 eV without RPBE)", "signs": "agree"}, "clean": {"rev-vdW-DF2": -0.31, "r²SCAN+rVV10": -0.45, "optB88-vdW": -0.25, "RPBE": -0.18}}, "rise_from_the_clean_face_eV": {"rev-vdW-DF2": -0.02, "r²SCAN+rVV10": -0.02, "optB88-vdW": -0.02, "RPBE": -0.01, "range": "0.01 eV, of values near zero (0.00 eV without RPBE)", "signs": "too near zero to tell"}, "in_rev-vdW-DF2": {"bonded": "H to 1 Al and 2 Ni", "bonded_on_the_clean_face": "H to 1 Al and 2 Ni", "bonds_to_the_slab_Å": {"H1–Ni(s)": [1.68, 1.69], "H1–Al(s)": [2.01]}, "bader_charge_e": -0.41, "work_function_eV": {"the_layer_alone": 4.12, "with_it": 4.07}, "wavenumbers_cm-1": "459 1001 1140", "to_the_nearest_spectators_Å": ["H1–C(l) 3.21", "H1–H(l) 4.16", "H1–H(l) 4.18"], "structure_Å": "H1 0.00 0.00 0.58; Al(s) 1.47 -1.05 -0.31; Ni(s) 0.52 1.27 -0.41; Ni(s) -1.04 -0.83 -0.46; C(l) -0.43 -2.85 1.98; H(l) -0.56 3.92 1.87; H(l) -3.89 -0.89 1.84"}, "run_times": ["a search for a fragment's layers with the learned potential PET-MAD (128 atoms): 3,520 s on 16 vCPUs (AMD EPYC).", "anneals by molecular dynamics, and relaxations with a learned potential, and not DFT (84 atoms): 90 s on one shared H100.", "relaxations with a learned potential, and not DFT, 2 runs (84 to 85 atoms): 2 s each on one shared H100.", "rev-vdW-DF2 relaxation of a slab in our DFT code, 10 runs (84 to 85 atoms): 40 to 238 s each on 16 vCPUs (AMD EPYC, Intel Xeon).", "rev-vdW-DF2 single point on a slab in our DFT code, with a search for lower electronic states, 3 runs (84 to 85 atoms): 45 to 327 s each on 16 vCPUs (AMD EPYC, Intel Xeon).", "a search for a fragment's poses with the learned potential PET-MAD (65 atoms): 31 s on 16 vCPUs (AMD EPYC).", "a search for a fragment's poses among spectators with the learned potential PET-MAD (85 atoms): 366 s on 16 vCPUs (Intel Xeon).", "r²SCAN+rVV10 single point on a slab in our DFT code, with a search for lower electronic states, 2 runs (84 to 85 atoms): 67 to 199 s each on 16 vCPUs (AMD EPYC, Intel Xeon).", "optB88-vdW single point on a slab in our DFT code, with a search for lower electronic states, 2 runs (84 to 85 atoms): 35 to 50 s each on 16 vCPUs (AMD EPYC, Intel Xeon).", "RPBE single point on a slab in our DFT code, with a search for lower electronic states, 2 runs (84 to 85 atoms): 19 to 24 s each on 16 vCPUs (AMD EPYC).", "rev-vdW-DF2 force constants of an adsorbate by finite differences in our DFT code (85 atoms): 142 s on 16 vCPUs (Intel Xeon)."]}